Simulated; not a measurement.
{"formula": "C10H12AgAsF6N4", "space_group": "C2/c", "property": "orbital make-up of the electronic states", "method": {"name": "r²SCAN+rVV10, with Löwdin's projections of the states", "program": "our DFT code", "known_error": "In our tests on 61 crystals, our DFT code and VASP agreed within 0.05 eV on a centre and 1 point on a share nine times in ten, but another choice of orbitals often changes a share by 10 to 60% of itself, and typically moves a centre by 0.1 eV, or by 0.3 for an early metal's d and 0.7 for a metal's p."}, "notes": ["Our DFT code projects the states on free atoms' orbitals, made orthogonal by Löwdin's method, and our own script averages over energy, so counts and shares are approximate.", "A shell's centre is the mean energy of the middle 80% of its filled states, over all its element's atoms, and its marks are the means around their 10% and 90% points. Its count includes its share of the bonds, so a formally empty shell has one too.", "Energies are from the valence-band top, and states are counted down to −12 eV, or −17 for As 4s. A shell may have gaps between its marks, so its centre is a mean and needn't be a level. Weight in a distant band can pull a mark far out, and the centre too.", "The shares of the highest filled and the lowest empty state are means over any states that are degenerate with them. Those within 0.3 eV can differ, since a flatter band nearby can outweigh that state.", "The rest of the states lies in shells that aren't named, such as most elements' outer s, or in no orbital, as between the atoms. Most metals' empty p shells aren't projected on, so their neighbours' counts and shares take in part of that weight.", "The remaining notes are on the crystal's structure and ground state.", "r²SCAN+rVV10 puts Cu's and Ag's filled d levels too high, so such a compound's gap is typically 0.6 to 1.1 eV too narrow, and can close."], "caution": "Some of these results are doubtful; see the notes after them.", "values": {"filled_shells": {"Ag 4d": {"electrons_per_atom": 9.8, "centre_eV": -2.36, "lower_mark_eV": -3.9, "upper_mark_eV": -1.1}, "C 2p": {"electrons_per_atom": 2.8, "centre_eV": -5.34, "lower_mark_eV": -10.1, "upper_mark_eV": -1.5}, "As 4s": {"electrons_per_atom": 0.6, "centre_eV": -12.18, "lower_mark_eV": -12.2, "upper_mark_eV": -12.1}, "As 4p": {"electrons_per_atom": 0.9, "centre_eV": -8.36, "lower_mark_eV": -8.7, "upper_mark_eV": -7.6}, "N 2p": {"electrons_per_atom": 3.9, "centre_eV": -5.37, "lower_mark_eV": -10.0, "upper_mark_eV": -1.1}, "H 1s": {"electrons_per_atom": 0.6, "centre_eV": -6.68, "lower_mark_eV": -10.3, "upper_mark_eV": -3.7}, "F 2p": {"electrons_per_atom": 5.4, "centre_eV": -5.43, "lower_mark_eV": -8.0, "upper_mark_eV": -4.1}}, "shares_within_0.3_eV_of_the_valence_band_top_percent": {"N 2p": 37, "C 2p": 35, "Ag 4d": 18, "H 1s": 1, "the rest": 8}, "shares_within_0.3_eV_of_the_conduction_band_bottom_percent": {"C 2p": 38, "As 4s": 21, "F 2p": 17, "N 2p": 11, "H 1s": 3, "Ag 4d": 1, "the rest": 10}, "shares_of_the_highest_filled_state_percent": {"N 2p": 39, "C 2p": 35, "Ag 4d": 18, "H 1s": 1, "the rest": 8}, "shares_of_the_lowest_empty_state_percent": {"C 2p": 35, "As 4s": 19, "F 2p": 15, "N 2p": 12, "H 1s": 4, "Ag 4d": 1, "the rest": 14}}, "structure": {"cell": {"a": 11.156, "b": 12.292, "c": 10.032, "beta": 103.02}, "sites": [["Ag", "4e", 0, 0.0647, 0.25], ["C", "8f", 0.0964, 0.3714, 0.4491], ["C", "8f", 0.1097, 0.3988, 0.5868], ["C", "8f", 0.1858, 0.1066, 0.5233], ["C", "8f", 0.1983, 0.3689, 0.3934], ["C", "8f", 0.2259, 0.4216, 0.6622], ["As", "4c", 0.25, 0.25, 0], ["N", "8f", 0.0833, 0.1049, 0.5769], ["N", "8f", 0.1729, 0.0815, 0.3902], ["H", "8f", 0.0018, 0.1136, 0.5087], ["H", "8f", 0.0063, 0.3515, 0.3872], ["H", "8f", 0.0314, 0.4018, 0.6336], ["H", "8f", 0.0894, 0.1507, 0.6619], ["H", "8f", 0.1921, 0.3467, 0.2876], ["H", "8f", 0.2415, 0.4423, 0.7695], ["F", "8f", 0.1456, 0.2014, 0.8554], ["F", "8f", 0.1471, 0.2143, 0.1005], ["F", "8f", 0.1832, 0.3773, 0.9737]], "relaxed_in": "r²SCAN+rVV10", "starting_structure": "a measured one from the Crystallography Open Database"}, "ground_state": {"method": "r²SCAN+rVV10", "program": "our DFT code", "energy_above_hull_meV_per_atom": 196, "magnetic_order": "none"}, "notes_on_the_results": {"notes": ["What a shell has below the lowest energy that is counted, as in the 2s bands of N, O and F, is left out, so its count can be short. That limit may run through a band here, so the marks and centres of C 2p and H 1s may depend on it.", "The remaining notes are on the crystal's structure and ground state.", "Its volume ends 8% smaller than in the measured structure from which it began. The calculation leaves out thermal and zero-point expansion."]}, "run_times": {"this_property": ["Our DFT code, r²SCAN+rVV10 single point with density of states (68 atoms, 3×3×3 k-mesh, 294-point k-mesh for the density of states): 3.3 min on 16 vCPUs (Intel Xeon)."]}}